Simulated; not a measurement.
{"formula": "LaNbO4", "space_group": "I4_1/a", "property": "point defect", "of": {"defect": "Ti on Nb's site"}, "method": {"name": "HSE06 supercell at one k-point, with the atoms held where r²SCAN left them after a search in PBEsol, and corrected for its size", "program": "VASP 6.6.1, with our DFT code for the band gap and the permittivities, and pydefect 0.10.1 for the correction", "known_error": "Only two deep acceptors' levels were checked, which were 0.06 and 0.13 eV deeper than measured."}, "notes": ["Charges from +3 to −1 were calculated, in a supercell of 60 atoms whose images lie 10.3 Å apart. There, at one mean-value k-point, away from Γ, VASP relaxed 14 defect structures with PBEsol, and then, with r²SCAN, the best at each charge that the defect held. A relaxation stops, often at its first step in the second functional, once it is predicted to gain under 4 meV more in the first or 8 meV in the second, and that gain is counted. One that runs out of steps may have up to 50 meV left. The size correction (after Kumagai and Oba) uses a static permittivity of 13.6 to 18.4 by axis.", "Where Ti has a partly filled d or f shell, its levels are less sure, since its structures and spins are r²SCAN's, and a hybrid too can misplace such a shell.", "This Ti has no valence electron left to give once the defect's charge is −1, so at +1 the further holes are on the host's atoms, some of which may have formed a new bond. Only the nearest neighbours are listed, so longer bonds may be left out.", "In such a compound of Nb, HSE06's gap may be too wide as well as too narrow, and the levels' depths err with it.", "The remaining notes are on the crystal's structure and ground state.", "In a wide-gap oxide of Ti, V, Nb, Ta, Mo or W, the gap in r²SCAN is typically 0 to 15% below the measured edge of absorption, by our tests."], "caution": "Some of these results are doubtful; see the notes after them.", "structure": {"origin_choice": 2, "cell": {"a": 5.406, "c": 11.625}, "sites": [["La", "4a", 0, 0.25, 0.125], ["Nb", "4b", 0, 0.25, 0.625], ["O", "16f", 0.1609, 0.0067, 0.7109]], "relaxed_in": "r²SCAN", "starting_structure": "a calculated one from the Materials Project"}, "values": {"host_band_gap_eV": 5.78, "stable_charges": [2, 1, -1], "transition_levels": [{"charges": "+2/+1", "above_valence_band_eV": 0.67, "below_conduction_band_eV": 5.11}, {"charges": "+1/-1", "above_valence_band_eV": 1.27, "below_conduction_band_eV": 4.5}]}, "ground_state": {"method": "r²SCAN", "program": "our DFT code", "energy_above_hull_meV_per_atom": 0, "magnetic_order": "none"}, "notes_on_the_results": {"notes": ["VASP then ran HSE06 on five of the defect's structures and on the perfect cell, with the atoms held. Those are the states that were stable in r²SCAN or might become so, and the hybrid hasn't tested any other charge. The valence-band top is the perfect cell's highest level, moved by r²SCAN's step from its k-point to the true top, and the gap of 5.8 eV is HSE06's by our DFT code.", "As the Fermi level rises through the gap, the defect's charge goes from +2 to +1, then −1. (+2/+1) lies 0.67 eV above the valence-band top and 5.11 eV below the conduction-band bottom. (+1/−1) lies 1.27 eV above the valence-band top and 4.50 eV below the conduction-band bottom. It takes more than one electron at once (negative U), and there the charge 0 lies 0.29 eV higher.", "Counting from the valence-band top, the study from r²SCAN's energies, in the same gap, has (+2/+1) at 0.73 eV; (+1/−1) at 1.18 eV.", "At a charge of −1, it has 4 O at 1.85 Å, where Nb had 4 O at 1.87 Å. At a charge of +1, it has 4 O at 1.80 to 1.95 Å, where Nb had 4 O at 1.87 Å, and lies 0.5 Å off the site, and one O atom has moved 0.9 Å off its site. At a charge of +2, with one unpaired electron and 86% of the atoms' spin on two O, it has 4 O at 1.76 to 2.03 Å, where Nb had 4 O at 1.87 Å, and lies 0.7 Å off the site, and one O atom has moved 1.1 Å off its site.", "At a charge of +2, HSE06 leaves a force of 1.3 eV/Å, net of any in the perfect cell, on an atom, so that state might gain up to some tenths of an eV by relaxing."]}, "run_times": {"this_property": ["Our DFT code, r²SCAN single point (12 atoms, 75 k-points): 7 s on 4 vCPUs (AMD EPYC).", "Our DFT code, HSE06 single point with band energies (12 atoms, 32 k-points, bands at 4 k-points): 38 s on 16 vCPUs (AMD EPYC).", "Our DFT code, r²SCAN single point with band energies (12 atoms, 128 k-points, bands at 4 k-points): 9 s on 4 vCPUs (AMD EPYC).", "Our DFT code, r²SCAN DFPT Γ-point phonons, permittivity and Born charges with their ground state (12 atoms, 75 k-points, further k-points of its own for the field's response): 29 s on 16 vCPUs (AMD EPYC).", "pydefect, finite-size charge corrections, 22 runs: 2 to 4 s each on 4 vCPUs (AMD EPYC), summing to 57 s.", "Its runs, timed or not, include those on the perfect crystal, and the semilocal search for the defect's structures."]}}